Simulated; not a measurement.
{"formula": "CdVO3", "space_group": "Pnma", "property": "refractive index and optical absorption", "method": {"name": "r²SCAN+U by independent particles, moved to HSE06's gap, without excitons, local fields, phonons or spin–orbit coupling", "program": "dft", "known_error": "We have no test on magnets, and in our tests on 54 other crystals with direct gaps over 1.2 eV, it missed the refractive index measured below the gap by 3% on average."}, "notes": ["HSE06 can hold up moments and open a false gap in a compound that is really a metal, as many with one d electron or a mixed valence are.", "The onsets share the error of HSE06's gap. In our tests on seven magnetic oxides of Ti or V, HSE06's gap was 0.9 to 2.2 eV wider than the measured one.", "Coordinates of k are in the reciprocal axes of the conventional cell.", "The remaining notes are on the crystal's structure and ground state.", "r²SCAN+U can choose the wrong magnetic order, or give one to a crystal that really has none.", "A U can give moments to a compound with one d electron that really has none, as it does the metal SrVO₃, and VO₂, whose ions really pair."], "caution": "Some of these results are doubtful; see the notes after them.", "values": {"refractive_index_at_long_wavelengths": 2.58, "electronic_permittivity": 6.63, "refractive_index_at_589_nm": 2.91, "refractive_index_at_589_nm_by_polarisation": {"along a": 3.1, "along b": 2.59, "along c": 3.03}, "birefringence_at_long_wavelengths": 0.255, "birefringence_at_589_nm": 0.508, "abbe_number": null, "onset_of_direct_absorption_at_1_per_μm_eV": 1.95, "onset_above_band_gap_eV": 0.07, "onset_of_direct_absorption_at_10_per_μm_eV": 2.71, "direct_absorption_at_589_nm_per_μm": 5.3, "efficiency_of_an_ideal_solar_cell_0.5_μm_thick_by_direct_absorption_percent": 22.6}, "structure": {"cell": {"a": 5.294, "b": 7.655, "c": 5.264}, "sites": [["Cd", "4c", 0.0368, 0.25, 0.4946], ["V", "4a", 0, 0, 0], ["O", "4c", 0.4694, 0.25, 0.589], ["O", "8d", 0.2151, 0.546, 0.6934]], "relaxed_in": "r²SCAN+U (U = 1 eV on V)", "starting_structure": "a calculated one from the Materials Project"}, "ground_state": {"method": "r²SCAN+U", "program": "dft", "energy_above_hull_meV_per_atom": 45, "magnetic_order": "antiferromagnetic"}, "notes_on_the_results": {"notes": ["Every transition is moved up by 1.22 eV, which makes the least direct gap 1.94 eV, as in HSE06. The band gap in HSE06 is 1.88 eV, and without phonons nothing is absorbed between the two.", "The transition across r²SCAN+U's least direct gap, at the zone-boundary point k = (0, 0.5, 0), is forbidden or nearly so: its Kane energy 2|p|²/m is under 0.01 eV. The first transition at that point whose mean Kane energy is 1 eV or more lies 2.07 eV higher.", "The polarisations' onsets lie close together: their spread, from where one reaches 1 per μm to where all do, is 0.03 eV.", "Up to 9 eV, the mean ε₂, smoothed by 0.1 eV, has 6 peaks, of which the lowest in energy and the most prominent are 1.3 at 2.2 eV, 5.2 at 2.9 eV, 4.1 at 3.7 eV and 8.5 at 4.4 eV.", "Light of 589 nm lies above the direct gap, so the index there is the real part of a complex one, which we haven't tested and which can change fast with the wavelength. The mean index rises by 0.1222 from 656 to 486 nm, for an Abbe number of 15.6, which doesn't count, since the crystal absorbs at or near those wavelengths.", "Sunlight (AM1.5G) offers 17.5 mA/cm² above the band gap of 1.88 eV, of which a film 500 nm thick on a mirror, with no reflection at its front, absorbs 15.6 by direct transitions. With only the radiative loss of a perfect absorber with that gap, a film's efficiency would be 22.6%. That is as uncertain as the absorption near the edge.", "The shift exceeds the gap that it corrects, so the strength of the absorption near the edge is uncertain. Where that absorption is strong, the index is uncertain too, even at long wavelengths. In a magnet one shift for all transitions is crude, and those within an ion's own shell, which colour many such crystals, are missing.", "The remaining notes are on the crystal's structure and ground state.", "The crystal lies 45 meV per atom above another structure of this formula, a measured one (COD 1521695) in space group Pnma too but with its atoms arranged differently."]}, "run_times": {"this_property": ["HSE06 single point with band energies (20 atoms, 32 k-points, bands at 2 k-points, spin-polarised): 58 s on 16 vCPUs (AMD EPYC).", "r²SCAN+U single point with independent-particle optics (20 atoms, 200 k-points, 100-point k-mesh for the optics, 173 bands, k·p interpolation between the k-points, spin-polarised): 49 s on 16 vCPUs (AMD EPYC).", "r²SCAN+U single point with independent-particle optics (20 atoms, 200 k-points, 1 k-point for the optics, 45 empty bands, spin-polarised): 58 s on 16 vCPUs (AMD EPYC).", "Together these used 44 vCPU-minutes."]}}